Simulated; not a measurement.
{"formula": "K3Pm3NpS8", "space_group": "R-3m", "property": "electric field gradients and quadrupole couplings", "method": {"name": "r²SCAN+rVV10", "program": "our DFT code", "known_error": "In our tests on 74 crystals, none a known magnet or with a U, 83 quadrupole couplings lay typically 10% from the measured ones, but small ones can be far off, and in four salts with nearly degenerate d orbitals Fe's Mössbauer splittings were mostly 1.6 to 3 times too large."}, "notes": ["The gradients are for atoms at rest. Vzz is the tensor's principal value of largest size. A coupling is the size of eQVzz/h, for the isotope's tabulated quadrupole moment Q (Stone, IAEA, INDC(NDS)-0833, 2021). A site's number counts its element's sites in the structure's order.", "Spin–orbit coupling is left out, which can move the gradients at and beside Np. In our tests it moved some heavy elements' by next to nothing, and Bi's in Bi₂Se₃ by over half.", "The gradients are those of the magnetic state, whose order, uneven filling of the orbitals or slight distortion can give a site a gradient or an asymmetry that the structure's symmetry forbids. Where it makes a site's atoms differ, the largest is given. An NQR line leaves out the hyperfine field of that order, which would split it.", "Any hyperfine field from the 4f moments of Pm is left out.", "The remaining notes are on the crystal's structure and ground state.", "Pm is calculated as trivalent, with its 4f electrons held in the core, so their moment and levels are left out. Its PAW file is pslibrary's, regenerated with an added f projector that was set by agreement with VASP.", "A partly filled 5f shell has several states in r²SCAN, and a calculation can end in one that is up to 0.1 eV per atom above the lowest, with another gap and another ranking of the magnetic orders.", "The ground state's moments on neptunium are the spins alone, without the orbital moments that spin–orbit coupling brings. The real moments on neptunium, and their order, may be quite different, or they may vanish.", "r²SCAN puts the filled 5f levels of neptunium too high and the empty ones too low, so the real gap may be much wider than r²SCAN's.", "The ground state's values with spin–orbit coupling are our DFT code's without it, plus the changes that VASP finds in r²SCAN, since our DFT code can't add it with our PAW files that hold 4f electrons in the core.", "r²SCAN+rVV10 can choose the wrong magnetic order, or give one to a crystal that really has none."], "caution": "The crystal's structure or ground state is in some doubt; see the notes after the results.", "structure": {"cell": {"a": 8.195, "c": 22.11}, "sites": [["K", "9d", 0.5, 0, 0.5], ["Pm", "9e", 0.5, 0, 0], ["Np", "3a", 0, 0, 0], ["S", "6c", 0, 0, 0.2639], ["S", "18h", 0.1603, 0.8397, 0.0672]], "relaxed_in": "r²SCAN+rVV10", "starting_structure": "a calculated one from the Alexandria database"}, "values": {"sites": {"K": {"Vzz_1e21_V_per_m2": -1.5, "asymmetry": 0.19, "Vzz_axis": "along c", "isotope": "39K", "quadrupole_coupling_size_MHz": 2.19, "highest_NQR_line_MHz": 1.1}, "Pm": {"Vzz_1e21_V_per_m2": null}, "Np": {"Vzz_1e21_V_per_m2": null}, "S1": {"Vzz_1e21_V_per_m2": 0.55, "asymmetry": 0.0, "isotope": "33S", "quadrupole_coupling_size_MHz": 0.915, "highest_NQR_line_MHz": 0.457}, "S2": {"Vzz_1e21_V_per_m2": -0.77, "asymmetry": 0.2, "isotope": "33S", "quadrupole_coupling_size_MHz": 1.3, "highest_NQR_line_MHz": 0.653}}}, "ground_state": {"method": "r²SCAN+rVV10", "program": "our DFT code", "energy_above_hull_meV_per_atom": 31, "magnetic_order_without_4f_moments": "antiferromagnetic"}, "notes_on_the_results": {"notes": ["In 10²¹ V/m², Vzz comes out as +5.61 (asymmetry 0.23) at Pm. That isn't given as a value, since the 4f electrons are frozen as a round shell, which leaves out their own gradient.", "In 10²¹ V/m², Vzz comes out as −2.28 (asymmetry 0.04) at Np. That isn't given as a value, since the f shell may be partly filled, and this calculation can't be relied on for which of its orbitals are filled.", "The remaining notes are on the crystal's structure and ground state.", "The spins lie 8.2 Å or more apart and hardly couple, so they would be paramagnetic at all but the lowest temperatures.", "The ground state's band edges weren't searched for again with spin–orbit coupling, so its gap with that may be too wide."]}, "run_times": {"this_property": ["Our DFT code, r²SCAN+rVV10 single point with electric field gradients (30 atoms, 64 k-points, spin-polarised): 41 s on 16 vCPUs (AMD EPYC)."]}}